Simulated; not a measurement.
{"material": "amorphous SiO₂/largely crystalline HfO₂ with an oxide layer of 75% Sn and 25% Ag", "family": "dipole layers between amorphous silica and largely crystalline hafnia", "design": {"dopant": "Sn", "codopant": "Ag", "share": 25}, "added_cations_1e14_per_cm2": {"Ag": 1.81, "Sn": 5.44}, "method": "Learned potentials made this structure. NEP89 quenched the two films, and PET-MAD relaxed them, and then, with every mass set to 25 u, melted the middle of the stack at 5000 K, held it at 3200 K for 4.5 ps, cooled it to 1400 K in 9 ps and then to 100 K, and relaxed it. r²SCAN at 500 eV (PAW, Γ point, dipole correction) then relaxed it for up to 12 steps, towards 0.12 eV/Å. Atoms tagged 0 stayed where the potentials put them, and those tagged 2 moved as one body. The undoped stacks' and crystalline oxides' values were calculated beforehand in the DFT code, with the same PAW files. A threshold shift is the vacuum step of a blank, which is the same stack with a layer of HfO₂, less this stack's.", "check_against_measurements": "This method missed its check: for six elements, differences between mean shifts were 0.32 V off, where 0.25 was allowed and predicting no change gives 0.44. That supports a large change's direction, and not its size. The other quantities are unchecked. No measured shift was compared for Ag. No measured shift was compared for Sn.", "limits": "There is no silicon channel, gate metal or fixed charge, and the layer was put at the interface by hand. The potentials have no explicit long-range electrostatics. PET-MAD's energies favour large dipoles more than r²SCAN's do, so it probably exaggerates differences between layers. The slab's free faces can set its gap. The melt's height is fixed by an assumed volume for each oxide, which the added thickness mostly repeats.", "note": "This is one small glass. Its step scatters from glass to glass by 0.6 to 1.2 V, depending on the layer, so only the mean of many is a prediction. A state's shares are as the DFT code divides it among the atoms, and another division would give other shares.", "zero_of_the_shifts": "The blank only adds HfO₂ to HfO₂, which should shift nothing, yet its vacuum step lies 0.26 ± 0.05 V from that of the stack with no layer, for an unknown cause. So the zero of these shifts is unsure by about that much, and those from the blank were mostly more negative than the measured ones. This layer's mean shift is negative from the blank and positive from the stack with no layer, so the calculation doesn't show which way it moves a threshold.", "threshold_shift_of_all_cells_V": {"mean": -0.268, "standard_error": 0.071, "cells": 116, "mean_from_the_stack_with_no_layer": 0.018}, "r2SCAN": {"vacuum_step_hafnia_less_silica_eV": -1.012, "slab_gap_eV": 1.855, "highest_filled_state_shares": {"O": 0.5, "Si": 0.0, "Hf": 0.01, "Sn": 0.02, "Ag": 0.47}, "lowest_empty_state_shares": {"O": 0.58, "Si": 0.06, "Hf": 0.01, "Sn": 0.31, "Ag": 0.03}, "threshold_shift_V": -0.284, "largest_force_left_eV_per_angstrom": 0.385, "dopants": {"Ag": {"effective_coordination_number": 3.62, "oxygen_bond_angstrom": 2.377, "share_of_its_oxygens_on_Si": 0.38, "share_of_its_oxygens_on_Hf": 0.62}, "Sn": {"effective_coordination_number": 4.89, "oxygen_bond_angstrom": 2.021, "share_of_its_oxygens_on_Si": 0.4, "share_of_its_oxygens_on_Hf": 0.52}}, "Si_O_Si_bridges": 42, "oxygens_on_one_Si": 12, "O_O_bonds": 0}, "structure_from_the_learned_potentials": {"cell_angstrom": [10.5, 10.5, 29.0], "elements": "O O Si O O O O Si O O O Si O O O Si O Si Si O O O O O O O Si O Si Si O O O Si O O Si O Si O Si O O O O Si O O Si O Si O O O O Si O O Si O O Si Si O O Si Si O Si Si O O O O Hf O O O O O O O O O Hf Hf O Hf Hf O O Hf O Hf O O O Hf O Hf Hf O O O O O O Hf Hf O O O Hf Hf O O Hf O Hf O O Hf O O O Hf O O O O Hf Hf O Hf O O O Hf O O O O Hf Hf O O O O O Sn O Sn O Sn Sn O Ag O O Ag Sn O O O Sn", "tags": "100010011000011001001011001001101010111110011001111100111000010011110011221211122212221211122112112121212221221112121211222212211112221121112121111111111111111111111", "positions_angstrom": [[6.386, 9.066, 9.794], [10.329, 9.98, 5.412], [3.38, 1.358, 6.116], [6.757, 5.049, 8.309], [0.783, 9.325, 9.874], [6.169, 8.656, 5.612], [4.841, 9.188, 7.795], [3.899, 8.504, 11.972], [6.428, 0.197, 15.444], [3.032, 5.545, 5.187], [8.821, 7.913, 5.488], [7.364, 7.682, 6.156], [7.902, 3.769, 6.34], [8.464, 8.062, 10.621], [3.117, 2.179, 10.379], [0.332, 0.782, 6.231], [10.494, 8.426, 7.521], [4.138, 2.088, 9.127], [10.331, 9.633, 8.61], [9.469, 2.91, 8.337], [9.743, 4.106, 10.866], [4.723, 3.605, 8.937], [5.912, 5.255, 10.777], [5.157, 0.848, 9.486], [10.488, 4.592, 6.632], [1.016, 7.548, 5.222], [10.388, 3.4, 9.552], [3.54, 8.05, 5.85], [9.413, 3.357, 6.776], [5.563, 5.844, 12.258], [9.117, 2.49, 12.702], [0.295, 0.471, 7.834], [0.547, 2.003, 10.031], [10.304, 8.426, 5.89], [4.406, 6.962, 11.993], [1.853, 0.997, 5.795], [1.105, 9.447, 11.458], [8.129, 0.104, 11.35], [4.135, 2.052, 16.186], [6.127, 2.214, 12.933], [1.735, 1.875, 11.126], [9.912, 2.078, 5.908], [6.963, 6.157, 5.852], [7.065, 2.975, 10.082], [0.933, 4.552, 9.099], [3.625, 4.202, 5.954], [1.872, 6.428, 7.353], [2.22, 8.39, 12.056], [7.776, 8.578, 9.197], [3.994, 9.198, 10.482], [6.128, 4.217, 9.568], [1.72, 0.41, 11.779], [3.558, 1.579, 7.722], [3.666, 2.724, 5.264], [5.018, 4.609, 13.179], [5.018, 9.723, 9.329], [4.504, 9.283, 13.23], [4.324, 0.111, 5.648], [2.386, 6.914, 5.869], [5.187, 4.408, 6.321], [7.48, 7.823, 7.755], [8.637, 9.146, 11.891], [4.714, 9.126, 6.193], [2.556, 3.998, 7.177], [10.237, 9.177, 12.237], [10.288, 3.606, 12.318], [5.866, 3.456, 13.958], [1.299, 2.992, 12.227], [6.7, 4.818, 6.698], [1.29, 4.928, 7.589], [7.94, 8.893, 13.304], [8.752, 9.82, 8.83], [6.314, 5.717, 23.748], [1.064, 8.471, 21.988], [2.636, 3.414, 18.361], [1.055, 5.743, 21.796], [1.028, 4.691, 18.189], [6.203, 8.052, 15.804], [3.646, 0.673, 15.51], [4.568, 8.473, 21.976], [4.566, 0.498, 21.791], [6.314, 0.467, 23.744], [9.737, 9.876, 19.963], [2.811, 5.718, 23.742], [9.816, 9.591, 22.285], [8.062, 1.754, 23.381], [2.71, 7.145, 19.599], [8.063, 7.003, 23.378], [9.765, 3.361, 18.456], [2.017, 5.757, 15.363], [9.171, 6.674, 15.328], [4.564, 1.756, 23.375], [4.562, 3.221, 21.986], [4.558, 0.631, 19.627], [6.264, 4.576, 20.167], [9.814, 8.156, 23.813], [9.566, 9.582, 16.502], [8.016, 0.754, 19.708], [6.312, 8.158, 23.8], [4.518, 5.944, 19.66], [4.563, 7.008, 23.37], [8.09, 7.494, 18.163], [6.311, 2.908, 23.809], [2.77, 4.652, 20.153], [1.06, 3.218, 21.985], [9.811, 5.714, 23.748], [8.07, 8.468, 21.988], [1.084, 0.702, 19.641], [9.809, 4.338, 22.278], [9.81, 2.906, 23.806], [4.671, 7.262, 18.108], [9.802, 4.604, 20.118], [6.289, 8.453, 18.486], [2.81, 4.339, 22.278], [6.324, 7.077, 19.976], [2.817, 8.157, 23.799], [2.974, 8.553, 18.048], [9.817, 0.465, 23.757], [6.296, 3.378, 18.511], [0.735, 7.219, 17.692], [2.811, 2.907, 23.805], [2.817, 9.59, 22.274], [8.069, 0.492, 21.8], [4.565, 5.743, 21.792], [9.69, 1.888, 19.915], [1.062, 1.754, 23.377], [2.818, 0.466, 23.742], [4.545, 4.443, 18.265], [9.869, 7.166, 19.894], [6.262, 9.794, 20.165], [8.095, 6.046, 19.697], [6.314, 4.339, 22.28], [8.06, 3.214, 21.985], [1.06, 7.005, 23.377], [9.855, 4.151, 16.438], [3.222, 8.59, 16.078], [8.061, 5.742, 21.796], [1.043, 6.047, 19.704], [5.126, 2.927, 15.266], [2.914, 1.877, 19.663], [1.059, 0.496, 21.796], [9.37, 1.594, 15.301], [6.32, 9.59, 22.274], [8.114, 0.462, 16.361], [4.895, 1.922, 17.678], [7.249, 4.097, 14.526], [1.21, 9.752, 18.218], [8.056, 2.07, 17.84], [7.955, 4.588, 18.283], [9.05, 3.431, 14.792], [10.191, 4.567, 13.591], [7.522, 1.895, 11.644], [2.889, 9.89, 20.12], [4.797, 9.516, 15.231], [9.839, 8.621, 18.267], [6.853, 6.437, 12.991], [1.213, 0.338, 15.97], [6.281, 1.892, 19.868], [4.621, 9.791, 18.109], [2.043, 7.09, 13.827], [7.58, 7.411, 14.542], [7.624, 10.059, 18.134], [2.824, 2.93, 16.464], [0.908, 2.124, 18.17], [0.312, 5.922, 16.17]]}, "structure_after_r2SCAN": {"cell_angstrom": [10.5, 10.5, 29.0], "elements": "O O Si O O O O Si O O O Si O O O Si O Si Si O O O O O O O Si O Si Si O O O Si O O Si O Si O Si O O O O Si O O Si O Si O O O O Si O O Si O O Si Si O O Si Si O Si Si O O O O Hf O O O O O O O O O Hf Hf O Hf Hf O O Hf O Hf O O O Hf O Hf Hf O O O O O O Hf Hf O O O Hf Hf O O Hf O Hf O O Hf O O O Hf O O O O Hf Hf O Hf O O O Hf O O O O Hf Hf O O O O O Sn O Sn O Sn Sn O Ag O O Ag Sn O O O Sn", "tags": "100010011000011001001011001001101010111110011001111100111000010011110011221211122212221211122112112121212221221112121211222212211112221121112121111111111111111111111", "positions_angstrom": [[6.34, 9.054, 9.783], [10.329, 9.98, 5.412], [3.38, 1.358, 6.116], [6.757, 5.049, 8.309], [0.704, 9.299, 9.887], [6.169, 8.656, 5.612], [4.841, 9.188, 7.795], [3.638, 8.266, 11.754], [5.541, 0.072, 15.07], [3.032, 5.545, 5.187], [8.821, 7.913, 5.488], [7.364, 7.682, 6.156], [7.902, 3.769, 6.34], [8.403, 7.954, 10.567], [3.041, 2.148, 10.394], [0.332, 0.782, 6.231], [10.494, 8.426, 7.521], [4.095, 2.095, 9.153], [10.331, 9.633, 8.61], [9.469, 2.91, 8.337], [9.723, 4.098, 10.846], [4.723, 3.605, 8.937], [6.04, 5.185, 10.812], [5.115, 0.833, 9.541], [10.488, 4.592, 6.632], [1.016, 7.548, 5.222], [10.387, 3.389, 9.55], [3.54, 8.05, 5.85], [9.413, 3.357, 6.776], [5.241, 5.701, 12.16], [8.784, 2.338, 12.426], [0.295, 0.471, 7.834], [0.513, 1.97, 10.013], [10.304, 8.426, 5.89], [4.102, 6.726, 11.571], [1.853, 0.997, 5.795], [0.938, 9.376, 11.477], [7.992, -0.059, 11.328], [3.213, 1.782, 15.616], [5.598, 1.924, 12.459], [1.654, 1.793, 11.148], [9.912, 2.078, 5.908], [6.963, 6.157, 5.852], [7.081, 2.911, 9.913], [0.94, 4.532, 9.095], [3.625, 4.202, 5.954], [1.872, 6.428, 7.353], [1.981, 8.207, 11.908], [7.746, 8.574, 9.188], [3.849, 9.12, 10.359], [6.142, 4.202, 9.549], [1.621, 0.313, 11.781], [3.558, 1.579, 7.722], [3.666, 2.724, 5.264], [4.528, 4.354, 12.745], [4.958, 9.691, 9.333], [4.233, 8.934, 13.065], [4.324, 0.111, 5.648], [2.386, 6.914, 5.869], [5.187, 4.408, 6.321], [7.48, 7.823, 7.755], [8.469, 8.985, 11.885], [4.714, 9.126, 6.193], [2.556, 3.998, 7.177], [10.064, 9.126, 12.262], [10.071, 3.43, 12.274], [5.203, 3.11, 13.531], [1.091, 2.82, 12.289], [6.7, 4.818, 6.698], [1.29, 4.928, 7.589], [7.658, 8.637, 13.191], [8.74, 9.81, 8.827], [5.317, 5.275, 23.25], [0.067, 8.029, 21.489], [1.724, 3.006, 17.885], [0.058, 5.302, 21.298], [0.151, 4.352, 17.724], [5.454, 7.962, 15.73], [2.759, 0.398, 14.926], [3.571, 8.031, 21.478], [3.569, 0.056, 21.292], [5.317, 0.025, 23.245], [8.786, 9.424, 19.492], [1.814, 5.277, 23.244], [8.82, 9.149, 21.787], [7.065, 1.312, 22.882], [1.759, 6.75, 19.218], [7.066, 6.561, 22.88], [8.798, 2.946, 18.023], [1.468, 5.463, 15.226], [8.437, 6.047, 15.109], [3.567, 1.314, 22.876], [3.566, 2.78, 21.487], [3.608, 0.205, 19.113], [5.292, 4.142, 19.677], [8.817, 7.714, 23.314], [8.304, 8.822, 15.857], [7.052, 0.349, 19.254], [5.315, 7.716, 23.301], [3.539, 5.558, 19.171], [3.566, 6.566, 22.871], [7.13, 7.036, 17.68], [5.314, 2.466, 23.311], [1.802, 4.214, 19.667], [0.063, 2.777, 21.486], [8.814, 5.272, 23.25], [7.073, 8.026, 21.489], [0.103, 0.297, 19.137], [8.812, 3.896, 21.78], [8.813, 2.464, 23.307], [3.622, 6.913, 17.643], [8.835, 4.186, 19.638], [5.318, 8.041, 17.919], [1.813, 3.897, 21.78], [5.34, 6.636, 19.427], [1.82, 7.716, 23.301], [1.922, 8.142, 17.6], [8.82, 0.024, 23.258], [5.326, 2.984, 18.01], [-0.081, 6.9, 17.285], [1.814, 2.465, 23.306], [1.82, 9.149, 21.776], [7.072, 0.05, 21.302], [3.568, 5.301, 21.294], [8.744, 1.438, 19.459], [0.065, 1.313, 22.878], [1.821, 0.025, 23.243], [3.593, 4.076, 17.771], [8.887, 6.732, 19.39], [5.275, 9.375, 19.647], [7.104, 5.609, 19.203], [5.317, 3.898, 21.781], [7.063, 2.773, 21.487], [0.064, 6.563, 22.878], [9.079, 3.647, 16.102], [2.292, 8.323, 15.631], [7.064, 5.3, 21.298], [0.1, 5.664, 19.254], [4.197, 2.635, 14.67], [1.981, 1.442, 19.16], [0.062, 0.054, 21.298], [8.608, 1.089, 14.915], [5.323, 9.149, 21.776], [7.218, 0.076, 15.932], [3.933, 1.606, 17.118], [6.563, 3.567, 14.28], [0.099, 9.449, 17.609], [7.139, 1.651, 17.389], [6.987, 4.167, 17.783], [8.39, 2.983, 14.435], [9.785, 4.234, 13.618], [7.169, 1.653, 11.372], [1.884, 9.438, 19.52], [3.962, 9.269, 15.034], [8.859, 8.162, 17.779], [6.164, 6.355, 13.275], [0.424, 0.301, 15.449], [5.298, 1.467, 19.339], [3.678, 9.449, 17.537], [1.664, 6.846, 13.688], [7.131, 7.418, 14.671], [6.814, 9.618, 17.701], [1.862, 2.59, 15.94], [-0.024, 1.775, 17.737], [-0.335, 5.399, 15.772]]}, "run_times": ["melt and quench of 2 cells with the learned potential PET-MAD, 64 runs (165 atoms): 2,189 to 5,012 s each on 4 vCPUs (AMD EPYC, Intel Xeon).", "r²SCAN relaxation, 127 runs (165 atoms): 136 to 1,533 s each on 16 vCPUs (AMD EPYC, Intel Xeon).", "HSE06 single point, 4 runs (165 atoms): 758 to 1,166 s each on 16 vCPUs (Intel Xeon)."]}